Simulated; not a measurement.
{"formula": "Tl2HgSnSe4", "space_group": "I-42m", "property": "lattice thermal conductivity", "of": {"temperature_K": 300}, "method": {"name": "the phonons' Boltzmann equation with three-phonon, four-phonon and isotope scattering, and wave-like tunnelling between branches, on forces from r²SCAN+rVV10", "program": "The DFT code, phono3py 4.13 and FourPhonon 1.3, with our own scripts for the force constants", "known_error": "In our tests near 300 K, some in PBEsol, crystals that were too anharmonic for this method or had imaginary modes came out at 0.3 to 4 times the measured value."}, "notes": ["The crystal is taken as perfectly ordered, and any mixing of its elements on one kind of site, as in a solid solution, would usually lower the conductivity, and greatly if their masses differ widely.", "Wavevectors q are in the reciprocal axes of the conventional cell.", "The vibrations are calculated without spin–orbit coupling, which can shift them with such heavy atoms.", "The remaining notes are on the crystal's structure and ground state.", "Without spin–orbit coupling, a narrow gap in r²SCAN+rVV10 of a compound of Sb, Te, Hg or Tl can be too wide as well as too narrow."], "caution": "Some of these results are doubtful; see the notes after them.", "values": {"conductivity_W_per_m_K": null}, "structure": {"cell": {"a": 8.029, "c": 6.931}, "sites": [["Tl", "4c", 0, 0.5, 0], ["Hg", "2a", 0, 0, 0], ["Sn", "2b", 0, 0, 0.5], ["Se", "8i", 0.1749, 0.1749, 0.2681]], "relaxed_in": "r²SCAN+rVV10", "starting_structure": "a calculated one from the Materials Project"}, "ground_state": {"method": "r²SCAN+rVV10", "program": "dft", "energy_above_hull_meV_per_atom": 0, "magnetic_order": "none"}, "notes_on_the_results": {"notes": ["The conductivity isn't settled, since at 300 K the calculated widths of its phonons are on average 11.6% of their frequencies, and we trust this perturbation theory only up to 8%. The fitted force constants give no imaginary phonon.", "The solution itself came to 0.38 W/(m K), as a mean over directions. That and the figures below may be far off, and count as no values. In our tests, crystals that were too anharmonic mostly came out at 0.4 to 0.9 times their measured conductivities, but CuI at 4 times. The force constants were fitted to the forces in 140 randomly displaced supercells, with Born charges found by perturbation theory with r²SCAN.", "By direction, the solution came to 0.27 W/(m K) in the plane of a and b, and 0.59 along c.", "The heat capacity is 1.45 MJ/(m³ K). In displacements as large as classical thermal motion's, the cubic forces are 22% of the harmonic ones. The strongest bonds set that figure, which says little of a loosely held atom. Over all the modes, most of which carry little heat, the phonons' widths are on average 11.6% of their frequencies. Four-phonon collisions make 33% of the scattering of those that carry the heat.", "Half of the heat is carried by phonons below 28 cm⁻¹, and nine tenths below 89, in a spectrum that reaches 247 and whose widest gap runs from 190 to 219. Half is carried by free paths of over 2.1 nm, in modes that hold 3.0% of the heat capacity. Half is carried by phonons that are faster than 1.1 km/s, and half by those that live longer than 2.0 ps. These medians follow whichever modes still carry the heat, so more scattering can raise them. Those figures are of the mean over directions. In the worst one, half of the heat is carried by modes that hold 0.60% of the heat capacity, and the carriers' velocities have a median component that way of 0.71 km/s, and their lifetimes a median of 3.5 ps. In the best, those are 2.6%, 1.1 km/s and 1.7 ps.", "By frequency, in steps of 10 cm⁻¹ from zero, the shares of the heat are 10, 28, 13, 12, 10, 7, 4, 2, 4 and 6%, with 4% above 100. By branch, counted from the lowest at each wavevector, the first 6 carry 13, 21, 17, 2, 4 and 4%, and the other 18 together 39%.", "These are the 8 modes with the largest shares of the heat on this mesh of 1,458 wavevectors, each with its number of equivalent wavevectors, its frequency, speed and lifetime, and their joint share: branch 3 at q = (1/9, 0, 1/9), ×8, 18 cm⁻¹, 2.4 km/s, 8.6 ps, 3.0%; branch 3 at q = (0, 0, 1/9), ×2, 16 cm⁻¹, 3.0 km/s, 17 ps, 2.9%; branch 2 at q = (1/9, 0, 1/9), ×8, 11 cm⁻¹, 1.5 km/s, 20 ps, 2.8%; branch 2 at q = (1/9, 0, 0), ×4, 6 cm⁻¹, 1.2 km/s, 51 ps, 2.4%; branch 3 at q = (1/9, 0, 0), ×4, 11 cm⁻¹, 2.4 km/s, 13 ps, 2.4%; branch 1 at q = (1/9, 0, 0), ×4, 5 cm⁻¹, 1.1 km/s, 44 ps, 1.7%; branch 2 at q = (2/9, 1/9, 1/9), ×16, 16 cm⁻¹, 1.4 km/s, 9.7 ps, 1.6%; branch 2 at q = (1/9, 1/9, 1/9), ×8, 13 cm⁻¹, 1.4 km/s, 16 ps, 1.6%. The modes nearest Γ also stand for the longer waves that the mesh misses, so their shares, and those of the lowest frequencies, depend on the mesh. The four-phonon rates are sampled at random, so the lifetime and share of a mode that is scattered mostly that way can be far off.", "It would be 44% higher without four-phonon scattering, 1% higher with one isotope of each element, and 1% lower by relaxation times, which treat every collision as resisting the flow. Tunnelling between modes gives 28% of it, or 0.11 W/(m K), which is left out of the shares of the heat above. Our own correction for the longest sound waves, which phono3py's mesh samples poorly, gives 7% of the conductivity. In grains of 100 nm, whose walls scatter every phonon, it is 0.35 W/(m K), or 92% as much. That includes 0.11 W/(m K) of tunnelling, which was calculated again with the walls' scattering added to the modes' widths. Of the heat in those grains, tunnelling aside, half is carried below 33 cm⁻¹ and nine tenths below 92, and the lowest three branches carry 46%. With tunnelling, the conductivity within such a grain is 0.25 W/(m K) along a, 0.25 along b and 0.55 along c. Tunnelling isn't calculated again for the mean values without four-phonon scattering and with one isotope of each element, but is held at 0.11 W/(m K).", "By the fitted force constants, the lowest optical mode at Γ is 25 cm⁻¹, moving the atoms mostly along c, with 61% of its kinetic energy on Tl, 18% on Se and 13% on Hg; and the lowest mode of the waves that double the cell, at the zone-boundary point q = (0, 0, 1), is 14 cm⁻¹, moving the atoms mostly perpendicular to c, with 52% of its kinetic energy on Tl and 43% on Hg. Under 40 cm⁻¹ the fit can be off by tens of cm⁻¹, and can hide a weak instability. A mode can be low because its atoms are heavy, so these shares needn't show which atom is held most loosely.", "At 300 K its phonons are strongly damped. Heat then also shifts their frequencies, which is left out, and can change the value by a third or more.", "A separate calculation of its harmonic spectrum, by frozen waves, found no imaginary mode at its own wavevectors."]}, "run_times": {"this_property": ["Drawing of randomly displaced supercells: 1 s on 4 vCPUs (AMD EPYC).", "r²SCAN+rVV10 single point, 128 runs: from 8 s (32 atoms, 2×2×2 k-mesh) to 30 s (24 atoms, 36 k-points) on 16 vCPUs (AMD EPYC), summing to 30 min.", "r²SCAN+rVV10 single point, 16 runs: from 20 s (24 atoms, 9 k-points) to 28 s (32 atoms, 6 k-points) on 4 vCPUs (AMD EPYC), summing to 6.6 min.", "r²SCAN DFPT permittivity and Born charges with their ground state (8 atoms, 5×5×5 k-mesh, 7×7×7 k-mesh for the density and further k-points of its own for the field's response): 2.6 min on 4 vCPUs (Intel Xeon 6975P-C).", "phono3py and FourPhonon, phonon Boltzmann transport with three-phonon scattering and randomly sampled four-phonon processes, after a fit of force constants to given forces (8 atoms, 1,458 three-phonon q-points): 4.7 min on 16 vCPUs (AMD EPYC).", "Together these used 9.9 vCPU-hours."]}}